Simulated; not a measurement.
{"material": "amorphous Si₅₆Al₁₇Ge₁₆Zr₁₁ oxide", "nominal_atomic_percent": {"Al": 5.83, "Ge": 5.49, "O": 65.69, "Si": 19.21, "Zr": 3.77}, "how_its_cells_were_made": "The learned potential PET-MAD-S 1.6 cooled 6 melts of about 100 atoms (starting temperature 3600 to 4300 K) at 79 to 94 K/ps, with its pressure corrected to DFT's, to 45% of their starting temperature, and then to 300 K in a few ps. VASP, in r²SCAN+rVV10 without spin, then relaxed each glass's atoms and volume at 0 K. Springs kept the hot anions from pairing. So fast a quench leaves more disorder than a real glass has, and the composition may really crystallise or unmix.", "cell": "Number 5 of 6. One cell's values scatter about the glass's.", "atoms_in_the_cell": {"Al": 6, "Ge": 5, "O": 67, "Si": 20, "Zr": 4}, "structure": {"method": "A learned potential's quench, last relaxed in r²SCAN+rVV10 by our DFT code.", "cubic_cell_side_angstrom": 11.111, "positions_angstrom": {"Al": [[7.72, 2.06, 3.09], [10.04, 3.3, 4.45], [7.86, 9.78, 2.19], [3.34, 8.48, 9.55], [10.68, 1.38, 9.82], [6.55, 0.7, 1.07]], "Ge": [[4.44, 7.42, 1.03], [0.38, 9.28, 9.88], [0.46, 2.37, 1.85], [6.64, 9.86, 4.92], [7.82, 1.27, 8.66]], "O": [[10.47, 6.22, 1.77], [7.75, 5.63, 8.79], [4.14, 4.74, 8.74], [6.75, 7.61, 10.15], [7.82, 0.44, 2.42], [5.19, 3.26, 11.03], [10.97, 10.87, 10.3], [2.76, 0.14, 7.19], [5.79, 0.75, 10.56], [4.78, 8.84, 8.52], [10.1, 7.57, 3.89], [10.09, 10.16, 4.09], [0.26, 2.57, 11.09], [2.65, 5.96, 5.85], [0.24, 2.06, 8.29], [6.0, 6.14, 4.48], [10.45, 8.64, 8.61], [9.35, 9.06, 1.8], [1.18, 4.46, 7.7], [3.49, 1.48, 3.85], [9.07, 6.82, 10.73], [6.92, 10.02, 0.71], [9.7, 6.51, 7.18], [5.24, 1.36, 6.65], [6.14, 2.01, 4.05], [8.17, 1.81, 7.05], [8.09, 6.06, 2.88], [11.08, 2.87, 5.88], [3.44, 8.35, 6.46], [7.22, 8.96, 3.58], [8.98, 1.66, 9.86], [1.16, 3.98, 1.73], [2.06, 8.0, 4.32], [5.4, 6.64, 7.01], [8.34, 2.85, 4.54], [9.39, 8.81, 6.24], [2.81, 6.83, 9.46], [2.9, 10.16, 3.01], [6.52, 2.51, 8.84], [5.83, 7.27, 2.05], [7.56, 5.0, 6.35], [4.37, 5.88, 0.18], [10.18, 4.97, 4.13], [0.32, 7.95, 11.04], [0.71, 9.02, 2.41], [10.23, 2.35, 2.92], [4.4, 8.76, 11.0], [1.23, 0.55, 4.54], [7.97, 10.88, 5.46], [2.01, 9.52, 9.4], [7.18, 5.05, 0.1], [5.12, 0.72, 2.02], [0.03, 5.28, 10.65], [5.21, 10.72, 4.48], [5.9, 4.65, 2.3], [7.18, 2.6, 1.42], [2.41, 4.3, 10.53], [1.58, 1.08, 1.98], [2.82, 2.53, 6.66], [0.82, 7.81, 6.6], [6.15, 8.94, 6.29], [5.2, 4.17, 6.13], [9.6, 4.04, 7.76], [2.98, 7.67, 1.94], [10.48, 0.01, 6.54], [7.36, 10.68, 8.76], [3.98, 1.8, 8.95]], "Si": [[6.03, 5.57, 5.98], [4.99, 0.93, 3.58], [8.68, 5.34, 7.53], [2.2, 7.5, 5.82], [3.79, 1.38, 7.37], [6.33, 3.93, 0.9], [10.42, 7.96, 7.16], [10.53, 6.65, 0.23], [1.0, 4.14, 0.11], [4.93, 8.22, 7.02], [3.45, 5.46, 10.01], [9.69, 6.17, 3.2], [2.2, 8.7, 2.9], [2.29, 0.51, 3.34], [6.48, 6.06, 2.93], [10.35, 8.94, 3.04], [5.3, 2.13, 9.85], [7.65, 6.28, 10.26], [9.48, 10.28, 5.59], [11.07, 3.46, 7.44]], "Zr": [[1.09, 0.96, 6.44], [3.1, 4.5, 7.07], [6.29, 9.54, 9.99], [6.7, 2.58, 6.03]]}}, "density": {"method": "The volume that VASP's r²SCAN+rVV10 gave after the learned potential's quench.", "known_error": "It was 4% from the measured density (root mean square) in 45 oxide glasses and dense films.", "g_per_cm3": 3.06}, "thermal_conductivity": {"method": "Calculated by the harmonic theory of Allen and Feldman, in r²SCAN+rVV10 without spin, by our plane-wave PAW DFT code. That relaxed the cell's atoms again at its volume, to 0.003 eV/Å, and found its force constants by perturbation theory, at 500 eV and Γ. They were interpolated to 4×4×4 wavevectors, with the long-ranged forces of the Born charges. A mode's diffusivity sums its couplings to the others by the heat flux, and we gave that sum's delta function a Gaussian's standard deviation of 1.4 meV, which is four spacings of the lower half of the modes. The modes have Bose–Einstein statistics, and the structure is frozen at every temperature. Anharmonicity, the long free paths of sound waves, any electrons' heat and a film's interfaces are left out.", "known_error": "It usually reads low, and it failed its check on films. For about 55 bulk oxide glasses at room temperature, it gave a median 0.8 of the measured value, and 0.65 to 1.1 for eight in ten. About a quarter of those were measured as diffusivities, which we multiplied by our own heat capacities. For 19 oxide and nitride films the median was 0.8 too, but that range was 0.5 to 1.6, and it predicted the changes between one laboratory's films no better than assuming none. In–Zn and In–Ga–Zn oxides read 0.45 to 0.75, and no oxide of Hf or Zr could be checked. Other temperatures are nearly unchecked, and the cold values can be much lower still, as Si₃N₄'s was at 100 K.", "at_300_k_w_per_m_k": 0.817, "along_x_y_and_z_at_300_k_w_per_m_k": [0.853, 0.775, 0.823], "by_temperature_w_per_m_k": {"100 K": 0.439, "150 K": 0.589, "200 K": 0.69, "250 K": 0.763, "300 K": 0.817, "400 K": 0.892, "500 K": 0.939, "600 K": 0.969}}, "dielectric_response": {"method": "Perturbation theory in r²SCAN+rVV10 by our DFT code, on a shifted 2×2×2 mesh, with the ions' part from the harmonic modes at Γ. One soft mode can dominate that part in a cell.", "known_error": "These weren't themselves checked against measurements. In 356 oxide cells both constants were a median 2% above those of a method in VASP, whose static constant erred by about 25% against measured oxides. That one was 1.6 to 1.8 times too high for five of nine films with much La or Zr, and only 0.4 to 0.6 of the four highest measured constants, those of Nb₂O₅, SrTa₂O₆, LaLuO₃ and a bismuth borate.", "electronic_dielectric_constant": 2.62, "static_dielectric_constant": 6.05, "mean_born_charges_e": {"Al": 2.75, "Ge": 3.23, "O": -1.76, "Si": 3.36, "Zr": 4.49}}, "run_times": ["r²SCAN+rVV10 relaxation, perturbation theory with a field and Allen–Feldman sums in our DFT code (102 atoms): 475 s on 16 vCPUs (AMD EPYC)."]}